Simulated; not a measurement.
{"formula": "Tl2Ag2UTe4", "space_group": "C2/m", "property": "magnetic ground state among collinear orders", "method": {"name": "r²SCAN+rVV10", "program": "dft", "known_error": "On compounds of Ce, Yb and the actinides in our tests, it told rightly whether a magnet has a net moment or is an antiferromagnet in 29 of 41, and gave moments to 30 of 43 that have no magnetic order. Its competing phases and elements may have used any of our builds. Put on one zero, their energies agreed within 0.13 meV per atom in nine of ten, but about one magnetic run in fifty ended in another state."}, "notes": ["The moments are spins alone, and a site's is that within a sphere whose radius is about 0.4 of its atom's shortest bond.", "A label such as Te1 counts that element's sites, in the structure's order.", "The values with spin–orbit coupling rest on a further run, with no atom moved and the spins started along c. All the others leave it out. A small change in an actinide's spin doesn't show that the coupling matters little.", "A partly filled 5f shell has several states in r²SCAN, and a calculation can end in one that is up to 0.1 eV per atom above the lowest, with another gap and another ranking of the magnetic orders.", "The moments on uranium are the spins alone, without the orbital moment, which opposes the spin and is usually as large or larger. The real moments on uranium, and their order, may be quite different, or they may vanish.", "With moments on an open 5f shell, the gap in r²SCAN+rVV10 was typically one to two thirds of HSE06's in our tests, both without spin–orbit coupling, which may narrow them.", "With spin–orbit coupling a gap in r²SCAN+rVV10 is usually too narrow, so it needn't be nearer the real one than the gap without."], "caution": "Some of these results are doubtful; see the notes after them.", "values": {"magnetic_order": "antiferromagnetic", "kind_of_order_is_decided_in_this_method": true, "net_moment_μB_per_formula_unit": 0.0, "site_moments_μB": {"U": [2.19, -2.19], "Te1": [0.04, -0.04]}, "with_spin_orbit": {"sizes_of_spin_moments_μB": {"U": 2.03}}, "without_it_on_the_same_k_points": {"sizes_of_spin_moments_μB": {"U": 2.18}}, "list_of_orders": [{"order": "the ground state's order (spins opposed in all of the U–U pairs at 4.44 Å, half at 8.27 Å and all at 8.39 Å)", "energy_meV_per_magnetic_atom": -1.7}, {"order": "spins opposed in all of the U–U pairs at 4.44 Å, half at 8.27 Å and none at 8.39 Å", "energy_meV_per_magnetic_atom": -1.6}, {"order": "spins opposed in all of the U–U pairs at 4.44 Å, half at 8.27 Å and half at 8.39 Å", "energy_meV_per_magnetic_atom": -1.3}, {"order": "spins opposed in none of the U–U pairs at 4.44 Å, all at 8.27 Å and all at 8.39 Å", "energy_meV_per_magnetic_atom": -0.1}, {"order": "parallel spins", "energy_meV_per_magnetic_atom": 0}]}, "structure": {"cell": {"a": 15.917, "b": 4.456, "c": 8.374, "beta": 111.22}, "sites": [["Tl", "4i", 0.1314, 0, 0.5771], ["Ag", "4i", 0.3134, 0, 0.0064], ["U", "2a", 0, 0, 0], ["Te", "4i", 0.2023, 0, 0.2155], ["Te", "4i", 0.4891, 0, 0.2475]], "relaxed_in": "r²SCAN+rVV10", "starting_structure": "a calculated one from the Alexandria database"}, "ground_state": {"method": "r²SCAN+rVV10", "program": "dft", "energy_above_hull_meV_per_atom": 0}, "notes_on_the_results": {"notes": ["By their coarse meshes of k-points, the list's energies can be several meV off.", "Spins are opposed in all of the U–U pairs at 4.46 Å. The spins form alternating (1 1 −1) layers, 3.9 Å apart.", "This is the lowest state found from eight collinear starts. The list's distances and energies, per U, are from rougher runs with fewer k-points, on the structure relaxed from parallel spins. With the two compared states relaxed and with the full k-points, this state lies 1.5 meV per U below parallel spins. The list leaves out further states, from +1.0 up. In the list, the states at −0.1 and 0 are metals.", "The ground state's band edges weren't searched for again with spin–orbit coupling, so its gap with that may be too wide."]}}